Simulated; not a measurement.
{"formula": "Rh2Pd3Pt3", "space_group": "Immm", "property": "magnetocrystalline anisotropy and orbital moments", "method": {"name": "r²SCAN with spin–orbit coupling, in the projected form, by second variation, summed by tetrahedra", "program": "dft", "known_error": "On 20 ferromagnetic metals in our tests, given their measured structures and orders, it had the measured easy direction for 16 and the anisotropy constant within a factor of two for 10, but another order can reverse its sign. r²SCAN has no unique form for spins that can tilt. On 60 random magnets with small cells, in the DFT code but with smearing, older PAW data and coarser k-meshes, the spin–orbit part in its multicollinear form, which we trust less, differed from the projected form's by a median of 21%, and had the other sign for 6. In the projected form, second variation came within 10% of self-consistent runs for 56 of the 58 of those that had both."}, "notes": ["The anisotropy field is 2K/M, the magnetic hardness is √(K/μ₀M²), and the bound on the energy product is for a coercivity as large as that field.", "The anisotropy is for 0 K, and includes the dipolar energy. We haven't tested the orbital moments against measurements.", "An element's sites are numbered as they come in the structure.", "The remaining notes are on the crystal's structure and ground state.", "The magnetic orders were compared without spin–orbit coupling, which is strong on Rh, and can change which is lowest.", "r²SCAN can give a metal moments that are too large, or that the real one lacks, and can choose the wrong order."], "caution": "Some of these results are doubtful; see the notes after them.", "structure": {"cell": {"a": 3.872, "b": 3.915, "c": 15.676}, "sites": [["Rh", "4i", 0, 0, 0.2502], ["Pd", "2a", 0, 0, 0], ["Pd", "4j", 0.5, 0, 0.1278], ["Pt", "2c", 0.5, 0.5, 0], ["Pt", "4j", 0.5, 0, 0.372]], "relaxed_in": "r²SCAN", "starting_structure": "a calculated one from the Alexandria database"}, "values": {"anisotropy_constant_MJ_per_m3": 0.56, "anisotropy_energy_meV_per_magnetic_atom": 0.21, "easy_axis": "a", "hard_axis": "c", "direction_is_clear_of_the_k_point_error": true, "anisotropy_field_T": 3.2, "magnetic_hardness_parameter": 1.88, "bound_on_the_energy_product_kJ_per_m3": 39, "spin_magnetisation_T": 0.45, "orbital_moments_μB": {"spins along a": {"Rh": 0.072, "Pd1": -0.011, "Pd2": 0.017, "Pt1": 0.093, "Pt2": 0.124}, "spins along b": {"Rh": 0.07, "Pd1": -0.001, "Pd2": 0.021, "Pt1": 0.07, "Pt2": 0.101}}}, "ground_state": {"method": "r²SCAN", "program": "dft", "energy_above_hull_meV_per_atom": 19, "magnetic_order": "ferromagnetic"}, "notes_on_the_results": {"notes": ["Spin–orbit coupling is added to the collinear state by second variation. In r²SCAN the spin moments within atomic spheres are Rh 1.17, Pd1 0.28, Pd2 0.45, Pt1 0.27, Pt2 0.46 μB. The magnetic atoms are taken to be those of Rh.", "The easiest direction is a. Spins along b cost 0.207 meV per magnetic atom more, and along c, the hardest, 0.810. The barrier between the first two is K = 0.56 MJ/m³, to within about 0.20 from the k-points and how they are summed.", "In meV per magnetic atom, the energy along b less that along a is made of +0.309 from spin–orbit coupling in second variation with smearing, −0.102 from removing the smearing and +0.000 from the dipolar fields between the atoms (without a sample's shape). Half the change in each element's spin–orbit energy is Rh −0.418, Pd −0.369, Pt +1.011. That splits what two elements cause together equally between them, and would add up to the first part if second order were exact.", "Orbital moments are means over a site's atoms, projected on orthogonalised (Löwdin) atomic orbitals, in second variation, and positive where parallel to the atom's spin.", "The elements' parts nearly cancel, so second variation may be far off a self-consistent result.", "The dipolar part is summed over the spin density of the run without spin–orbit coupling. It leaves out each atom's field on itself, taking an atom to be all the points that lie nearest to it.", "In its projected form, r²SCAN sees the spin density only along the direction that is being tested, so a tilt of the spins away from that direction has no exchange field.", "By the DFT code's own check, second variation's spin–orbit part may be off even in sign, through terms of higher order in the coupling or too coarse a k-mesh.", "The finest k-mesh has 12,960 points. The directions' energies are summed on it by tetrahedra, which have no smearing but converge more slowly with the k-mesh. The density, the spin and orbital moments and the elements' shares have a Gaussian smearing of 0.1 eV. The PAW data and the cutoff, of 627 eV, are the defaults of the DFT code."]}, "run_times": {"this_property": ["r²SCAN single point (8 atoms, 480 k-points, spin-polarised): 25 s on 8 vCPUs (Intel Xeon).", "NumPy and SciPy, dipolar sum over the spin density: 2 s on 8 vCPUs (Intel Xeon).", "r²SCAN single point with force-theorem magnetic anisotropy, continued from the converged state, 2 runs (8 atoms, 480 k-points, spin-polarised): 3.8 min (3,840-point k-mesh for the non-self-consistent bands) and 9.0 min (12,960-point k-mesh for the non-self-consistent bands) on 8 vCPUs (Intel Xeon).", "Together these used 1.8 vCPU-hours."]}}